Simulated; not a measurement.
{"material": "amorphous SiO₂/largely crystalline HfO₂ with an oxide layer of 50% B and 50% Sr", "family": "dipole layers between amorphous silica and largely crystalline hafnia", "design": {"dopant": "B", "codopant": "Sr", "share": 50}, "added_cations_1e14_per_cm2": {"B": 3.63, "Sr": 3.63}, "method": "Learned potentials made this structure. NEP89 quenched the two films, and PET-MAD relaxed them, and then, with every mass set to 25 u, melted the middle of the stack at 5000 K, held it at 3200 K for 4.5 ps, cooled it to 1400 K in 9 ps and then to 100 K, and relaxed it. r²SCAN at 500 eV (PAW, Γ point, dipole correction) then relaxed it for up to 12 steps, towards 0.12 eV/Å. Atoms tagged 0 stayed where the potentials put them, and those tagged 2 moved as one body. The undoped stacks' and crystalline oxides' values were calculated beforehand in the DFT code, with the same PAW files. A threshold shift is the vacuum step of a blank, which is the same stack with a layer of HfO₂, less this stack's.", "check_against_measurements": "This method missed its check: for six elements, differences between mean shifts were 0.32 V off, where 0.25 was allowed and predicting no change gives 0.44. That supports a large change's direction, and not its size. The other quantities are unchecked. No measured shift was compared for B. Measured with Sr alone, in other stacks: the most negative of five caps of unknown dose (Kirsch et al., Applied Physics Letters, 2008), whose shifts were 0.25 to 0.6 V in size (Sivasubramani et al., VLSI Symposium 2007).", "limits": "There is no silicon channel, gate metal or fixed charge, and the layer was put at the interface by hand. The potentials have no explicit long-range electrostatics. PET-MAD's energies favour large dipoles more than r²SCAN's do, so it probably exaggerates differences between layers. The slab's free faces can set its gap. The melt's height is fixed by an assumed volume for each oxide, which the added thickness mostly repeats.", "note": "This is one small glass. Its step scatters from glass to glass by 0.6 to 1.2 V, depending on the layer, so only the mean of many is a prediction. A state's shares are as the DFT code divides it among the atoms, and another division would give other shares.", "zero_of_the_shifts": "The blank only adds HfO₂ to HfO₂, which should shift nothing, yet its vacuum step lies 0.26 ± 0.05 V from that of the stack with no layer, for an unknown cause. So the zero of these shifts is unsure by about that much, and those from the blank were mostly more negative than the measured ones.", "threshold_shift_of_all_cells_V": {"mean": -0.779, "standard_error": 0.09, "cells": 127, "mean_from_the_stack_with_no_layer": -0.516}, "r2SCAN": {"vacuum_step_hafnia_less_silica_eV": -2.524, "slab_gap_eV": 3.062, "highest_filled_state_shares": {"Si": 0.05, "O": 0.94, "Hf": 0.0, "B": 0.0, "Sr": 0.01}, "lowest_empty_state_shares": {"Si": 0.0, "O": 0.39, "Hf": 0.61, "B": 0.0, "Sr": 0.0}, "threshold_shift_V": 0.441, "largest_force_left_eV_per_angstrom": 0.078, "dopants": {"B": {"effective_coordination_number": 2.91, "oxygen_bond_angstrom": 1.382, "share_of_its_oxygens_on_Si": 0.5, "share_of_its_oxygens_on_Hf": 0.33}, "Sr": {"effective_coordination_number": 5.16, "oxygen_bond_angstrom": 2.55, "share_of_its_oxygens_on_Si": 0.55, "share_of_its_oxygens_on_Hf": 0.35}}, "Si_O_Si_bridges": 44, "oxygens_on_one_Si": 9, "O_O_bonds": 0}, "structure_from_the_learned_potentials": {"cell_angstrom": [10.5, 10.5, 29.0], "elements": "Si Si Si O O Si O Si O O O O O Si O Si O Si O O O Si O O Si O O O O O Si Si Si O Si Si O Si O O O O Si O Si O O O O O Si Si O O O Si Si O O O Si O O Si O O O O O O O O Hf O O O Hf O O O O O O O O O O O Hf Hf O O O O Hf O Hf Hf Hf Hf Hf O O O O Hf O Hf O Hf Hf O O O O Hf O O Hf O Hf Hf Hf O O Hf Hf O Hf Hf O O O O Hf O O O O O O O O O O O B Sr B O O Sr O O Sr O O B B Sr O O", "tags": "100000100111101010100010000011111100110000011010001111111110111101101000122212212212222111111221112121211212122211211122211221112212212111221221111111111111111111", "positions_angstrom": [[2.936, 5.303, 11.41], [4.351, 6.326, 8.886], [2.448, 8.462, 8.037], [2.838, 4.144, 6.197], [7.627, 9.33, 5.339], [5.653, 1.527, 7.786], [5.172, 0.76, 9.096], [7.677, 0.293, 6.033], [6.146, 0.677, 6.467], [1.733, 5.756, 12.554], [7.713, 2.24, 14.195], [3.664, 6.357, 10.379], [4.242, 4.862, 12.322], [7.079, 5.138, 6.139], [6.316, 9.485, 12.851], [1.261, 4.443, 6.447], [0.53, 0.233, 10.741], [0.442, 7.311, 6.387], [4.773, 9.224, 10.654], [1.574, 8.473, 6.653], [0.241, 3.421, 5.645], [9.214, 2.897, 5.962], [9.249, 5.559, 12.233], [8.537, 1.519, 5.303], [8.112, 7.9, 5.969], [5.745, 7.101, 8.727], [7.882, 7.853, 7.59], [10.353, 6.924, 7.838], [10.075, 3.563, 10.193], [6.144, 7.192, 11.661], [0.112, 7.498, 9.344], [9.563, 10.173, 10.509], [7.718, 6.44, 11.741], [8.724, 10.21, 11.894], [7.291, 6.694, 8.579], [4.309, 4.074, 6.875], [8.262, 10.08, 14.396], [7.946, 9.304, 12.983], [3.362, 9.729, 8.385], [4.557, 2.524, 7.188], [8.149, 4.062, 5.578], [8.451, 0.153, 7.451], [8.473, 1.536, 8.32], [9.566, 8.662, 9.901], [4.047, 10.328, 9.729], [7.405, 5.312, 7.731], [1.466, 8.382, 9.312], [3.285, 7.091, 7.951], [7.002, 2.208, 8.389], [9.685, 7.836, 5.535], [5.304, 8.49, 11.992], [0.151, 5.367, 13.071], [7.97, 6.494, 10.06], [0.394, 6.113, 10.113], [9.067, 5.16, 16.221], [8.698, 1.151, 14.839], [0.96, 2.398, 13.901], [8.841, 0.951, 9.776], [2.151, 4.242, 10.478], [4.376, 4.826, 8.31], [1.829, 0.416, 11.657], [5.673, 5.427, 14.101], [6.792, 4.972, 12.056], [0.702, 4.517, 9.679], [0.984, 4.418, 8.066], [3.058, 0.707, 10.64], [1.626, 1.69, 12.622], [9.368, 2.627, 7.56], [10.276, 1.43, 14.465], [7.318, 6.586, 5.405], [1.026, 5.926, 5.809], [5.529, 4.662, 5.95], [1.484, 9.863, 19.584], [3.836, 6.382, 21.875], [6.323, 1.136, 23.634], [3.836, 9.882, 21.877], [6.41, 2.851, 19.618], [6.366, 6.383, 21.677], [1.119, 6.378, 21.698], [5.211, 4.617, 20.039], [6.322, 4.634, 23.631], [3.524, 1.129, 23.695], [5.168, 1.12, 20.014], [8.763, 8.13, 23.697], [1.078, 4.629, 23.654], [6.323, 8.139, 23.627], [9.093, 2.876, 21.883], [8.535, 1.16, 16.457], [6.518, 10.025, 19.481], [4.043, 8.253, 18.002], [5.598, 8.086, 19.655], [5.561, 5.829, 17.75], [3.781, 4.1, 16.063], [6.365, 9.889, 21.673], [2.375, 6.38, 23.278], [9.46, 7.519, 16.133], [1.594, 6.451, 19.622], [9.452, 4.833, 18.253], [10.21, 1.127, 22.177], [9.332, 0.929, 18.264], [7.616, 9.881, 23.262], [2.478, 1.155, 19.778], [1.12, 9.881, 21.697], [5.269, 2.88, 18.021], [2.502, 4.624, 19.762], [2.375, 2.878, 23.277], [7.692, 1.317, 19.401], [10.208, 4.627, 22.18], [8.323, 6.68, 18.767], [7.616, 6.38, 23.264], [2.375, 9.88, 23.278], [9.092, 9.878, 21.881], [0.065, 8.148, 19.979], [5.379, 10.162, 17.877], [6.368, 2.879, 21.675], [1.272, 2.882, 19.572], [4.352, 8.146, 16.132], [0.178, 9.911, 17.967], [7.616, 2.877, 23.264], [3.523, 8.13, 23.694], [4.954, 4.632, 22.158], [3.88, 4.569, 18.159], [6.514, 6.174, 19.403], [1.12, 2.874, 21.695], [3.838, 2.881, 21.879], [9.609, 8.099, 18.045], [3.836, 1.212, 18.175], [3.014, 6.43, 17.99], [4.953, 8.134, 22.156], [4.956, 1.132, 22.157], [2.594, 2.891, 18.023], [1.079, 8.131, 23.655], [8.762, 4.627, 23.695], [2.046, 9.484, 12.406], [10.209, 8.13, 22.18], [8.184, 9.501, 18.525], [10.468, 1.084, 20.039], [0.334, 6.345, 18.06], [1.08, 1.131, 23.655], [8.766, 1.126, 23.696], [10.195, 2.879, 18.145], [9.093, 6.379, 21.885], [3.522, 4.631, 23.693], [2.851, 9.902, 17.968], [0.033, 6.128, 14.52], [3.71, 10.442, 13.782], [3.233, 9.432, 13.122], [5.413, 10.198, 15.267], [5.575, 5.142, 12.794], [7.652, 4.282, 18.999], [2.074, 2.836, 14.983], [3.507, 6.331, 14.754], [0.176, 3.735, 13.335], [10.458, 4.648, 20.057], [8.543, 3.072, 11.808], [2.663, 8.18, 19.812], [3.872, 1.667, 16.123], [9.661, 6.278, 15.607], [3.242, 2.836, 15.747], [6.64, 4.046, 15.758], [3.999, 8.202, 12.956], [8.29, 7.747, 12.716]]}, "structure_after_r2SCAN": {"cell_angstrom": [10.5, 10.5, 29.0], "elements": "Si Si Si O O Si O Si O O O O O Si O Si O Si O O O Si O O Si O O O O O Si Si Si O Si Si O Si O O O O Si O Si O O O O O Si Si O O O Si Si O O O Si O O Si O O O O O O O O Hf O O O Hf O O O O O O O O O O O Hf Hf O O O O Hf O Hf Hf Hf Hf Hf O O O O Hf O Hf O Hf Hf O O O O Hf O O Hf O Hf Hf Hf O O Hf Hf O Hf Hf O O O O Hf O O O O O O O O O O O B Sr B O O Sr O O Sr O O B B Sr O O", "tags": "100000100111101010100010000011111100110000011010001111111110111101101000122212212212222111111221112121211212122211211122211221112212212111221221111111111111111111", "positions_angstrom": [[2.961, 5.23, 11.346], [4.351, 6.326, 8.886], [2.448, 8.462, 8.037], [2.838, 4.144, 6.197], [7.627, 9.33, 5.339], [5.653, 1.527, 7.786], [5.189, 0.76, 9.104], [7.677, 0.293, 6.033], [6.146, 0.677, 6.467], [1.756, 5.651, 12.485], [7.692, 2.122, 14.022], [3.671, 6.345, 10.378], [4.264, 4.752, 12.235], [7.079, 5.138, 6.139], [6.336, 9.401, 12.755], [1.261, 4.443, 6.447], [0.543, 0.201, 10.659], [0.442, 7.311, 6.387], [4.8, 9.162, 10.588], [1.574, 8.473, 6.653], [0.241, 3.421, 5.645], [9.214, 2.897, 5.962], [9.237, 5.465, 12.19], [8.537, 1.519, 5.303], [8.112, 7.9, 5.969], [5.745, 7.101, 8.727], [7.882, 7.853, 7.59], [10.353, 6.924, 7.838], [10.107, 3.526, 10.197], [6.148, 7.101, 11.612], [0.126, 7.47, 9.341], [9.571, 10.144, 10.465], [7.727, 6.357, 11.695], [8.764, 10.142, 11.87], [7.291, 6.694, 8.579], [4.309, 4.074, 6.875], [8.252, 9.981, 14.341], [7.964, 9.212, 12.914], [3.362, 9.729, 8.385], [4.557, 2.524, 7.188], [8.149, 4.062, 5.578], [8.451, 0.153, 7.451], [8.473, 1.536, 8.32], [9.566, 8.633, 9.869], [4.074, 10.303, 9.713], [7.405, 5.312, 7.731], [1.479, 8.354, 9.318], [3.285, 7.091, 7.951], [7.002, 2.208, 8.389], [9.685, 7.836, 5.535], [5.307, 8.401, 11.912], [0.167, 5.259, 12.961], [8.0, 6.468, 10.036], [0.412, 6.084, 10.113], [9.086, 5.027, 16.019], [8.671, 1.066, 14.721], [0.939, 2.304, 13.833], [8.826, 0.936, 9.778], [2.186, 4.185, 10.404], [4.376, 4.826, 8.31], [1.83, 0.325, 11.603], [5.678, 5.375, 14.005], [6.8, 4.89, 11.975], [0.715, 4.488, 9.663], [0.984, 4.418, 8.066], [3.089, 0.653, 10.647], [1.618, 1.575, 12.587], [9.368, 2.627, 7.56], [10.256, 1.342, 14.412], [7.318, 6.586, 5.405], [1.026, 5.926, 5.809], [5.529, 4.662, 5.95], [1.592, 9.714, 19.316], [3.986, 6.222, 21.618], [6.473, 0.975, 23.377], [3.986, 9.721, 21.619], [6.532, 2.692, 19.356], [6.515, 6.222, 21.42], [1.268, 6.218, 21.441], [5.337, 4.45, 19.789], [6.472, 4.473, 23.374], [3.673, 0.968, 23.437], [5.284, 0.974, 19.764], [8.913, 7.969, 23.44], [1.227, 4.468, 23.397], [6.473, 7.978, 23.37], [9.242, 2.715, 21.625], [8.465, 1.138, 16.335], [6.627, 9.872, 19.238], [4.164, 8.109, 17.768], [5.717, 7.93, 19.434], [5.668, 5.711, 17.524], [3.854, 3.961, 15.867], [6.515, 9.728, 21.416], [2.524, 6.219, 23.02], [9.421, 7.391, 15.942], [1.701, 6.297, 19.352], [9.558, 4.674, 18.002], [10.36, 0.966, 21.92], [9.425, 0.782, 18.038], [7.766, 9.72, 23.005], [2.593, 1.002, 19.538], [1.269, 9.72, 21.439], [5.389, 2.726, 17.767], [2.627, 4.481, 19.529], [2.524, 2.717, 23.02], [7.81, 1.15, 19.204], [10.357, 4.466, 21.923], [8.458, 6.522, 18.593], [7.765, 6.219, 23.007], [2.524, 9.719, 23.021], [9.242, 9.717, 21.623], [0.187, 7.992, 19.73], [5.477, 10.004, 17.65], [6.517, 2.718, 21.417], [1.382, 2.733, 19.321], [4.425, 8.03, 15.908], [0.266, 9.766, 17.71], [7.765, 2.716, 23.006], [3.673, 7.969, 23.436], [5.104, 4.471, 21.901], [3.994, 4.428, 17.935], [6.641, 6.017, 19.165], [1.27, 2.713, 21.438], [3.988, 2.72, 21.621], [9.69, 7.956, 17.82], [3.94, 1.056, 17.943], [3.12, 6.278, 17.737], [5.103, 7.973, 21.899], [5.105, 0.971, 21.9], [2.708, 2.746, 17.806], [1.229, 7.97, 23.397], [8.911, 4.466, 23.438], [2.012, 9.362, 12.309], [10.358, 7.969, 21.922], [8.284, 9.354, 18.29], [10.591, 0.924, 19.792], [0.436, 6.196, 17.785], [1.229, 0.97, 23.397], [8.915, 0.965, 23.439], [10.311, 2.724, 17.909], [9.243, 6.218, 21.628], [3.672, 4.47, 23.435], [2.952, 9.755, 17.721], [0.095, 6.031, 14.402], [3.702, 10.346, 13.624], [3.215, 9.315, 13.004], [5.45, 10.123, 15.056], [5.586, 5.058, 12.708], [7.759, 4.125, 18.728], [2.052, 2.737, 14.918], [3.476, 6.211, 14.616], [0.172, 3.636, 13.257], [10.588, 4.506, 19.8], [8.476, 2.986, 11.688], [2.772, 8.028, 19.557], [3.918, 1.535, 15.914], [9.673, 6.157, 15.428], [3.272, 2.71, 15.583], [6.675, 3.912, 15.557], [3.992, 8.095, 12.852], [8.3, 7.654, 12.677]]}, "run_times": ["melt and quench of 2 cells with the learned potential PET-MAD, 64 runs (162 atoms): 2,868 to 6,389 s each on 4 vCPUs (AMD EPYC).", "r²SCAN relaxation, 128 runs (162 atoms): 114 to 1,656 s each on 16 vCPUs (AMD EPYC, Intel Xeon).", "HSE06 single point, 4 runs (162 atoms): 556 to 766 s each on 16 vCPUs (AMD EPYC, Intel Xeon)."]}